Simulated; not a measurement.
{"what": "The passage of one Ga atom through graphene with a four-atom hole (one C and its three neighbours).", "series": ["Metals through graphene with a four-atom hole (one C and its three neighbours) (the metal changes)", "Ga through openings in graphene (the opening changes)"], "method": "Plane-wave PAW DFT in our DFT code, with a smooth cutoff about 390 eV, Gaussian smearing of 0.05 eV, a dipole correction and a search for lower electronic states at each minimum and top. Structures, and every value that names no other method, are from r²SCAN+rVV10 on a shifted 2×2 k-mesh, at its own lattice constant. The values of HSE06+rVV10, rev-vdW-DF2, RPBE are single points at those structures, and not their own minima or saddles. HSE06's rVV10 has our DFT code's own fitted damping. RPBE has no dispersion. Each value under energies includes the change that r²SCAN+rVV10 gave on a shifted 4×4 k-mesh. The periodic cell is neutral, with one guest, and the sheet free-standing, with no substrate, metal film or field. Energies are static, with no zero-point or thermal terms, and with collinear spin and no spin–orbit coupling.", "search": "The learned potential PET-MAD-S 1.6 proposed the structures: it dropped the atom on up to ten spots of each face (or of one, where they're alike) and put it at 16 random places in the sheet, all within 3.0 Å of the defect's middle, and relaxed 5 ways through, of which 1 had its minima relaxed in DFT. The minima and tops given here were then relaxed in r²SCAN+rVV10, with every atom free and the cell fixed, the tops by a climbing elastic band. The atom was also dropped into the widest channel in r²SCAN+rVV10 itself. The path is the lowest over all those hops, which may be joined through copies by symmetry. Hops that looked far lower than the highest weren't climbed. No path was tried on which the atom stays behind in place of one of the sheet's, so a lower route may exist.", "lab_check": "The barriers are unchecked, as we found no measured one for a metal's passage through a known opening. Against related measurements, mostly on supported sheets or bulk crystals, r²SCAN+rVV10 missed two of our marks. Taking a top under the free atom's energy plus 0.3 eV as passable, it gave 4 of 5 reported outcomes (3 of them inferred with DFT's help), but not the only one that was blocked, Au at bilayer silica. For K on graphene it gave a binding 46% (0.46 eV) stronger, and a height just over 7% lower, than those on graphite, against marks of 25% and 7%. It met our marks on 6 bond lengths in graphene's holes (1.2% off on average; 4 are EXAFS fits of N-doped carbon powders) and on adatoms' sites and magnetism (5 of 6 right, but not Co's site).", "known_errors": "The search can miss a lower path or minimum. A second one, with other random starts and twice the effort, moved 5 of 58 random cases' barriers by over 0.1 eV: one down by 0.4 eV (53%), and four up by 8 to 14%. Another learned potential led DFT to a barrier over 0.1 eV lower in 2 of 27 (by 4 to 5%), and to such a deeper minimum in 1 of 28 (by 7% of its binding). Cells about twice as large moved 10 barriers by 0.05 eV on average (1.5% of their mean, but 45% of the smallest), and their binding energies by up to 7%, though the cases that depend most on the k-mesh weren't among them. In 4 cases VASP, on the same structures, differed by up to 0.02 eV in the barrier (at most 8%) and up to 0.13 eV in the binding energy (29% of that one).", "definitions": "A minimum counts if the guest has pulled none of the sheet's atoms from its place and lies within 3.8 Å of the defect's axis, or else only where no other was found. A landing is the lowest such one that an atom dropped from that side relaxed into, which can lie within the sheet, or at which the proposed paths stopped at over 0.5 Å from the middle on that side, if the way from there has the same top. A barrier is the path's top over that landing, so it leaves out the energy to get away again afterwards. The binding energy is the free atom's and the empty sheet's, less that of the deepest minimum that counts, which needn't lie on the path. A height is over the sheet's middle plane, as that lies about the atom. The solid metal is α-Ga.", "empty_sheet": {"cell": "C68", "unstrained_lattice_constant_A": 2.455, "faces_are_alike": true, "widest_straight_channel_radius_to_the_nuclei_A": 2.25, "buckling_A": 0.0, "cell_moment_muB": {"r²SCAN+rVV10": 1.0, "HSE06+rVV10": 1.0, "rev-vdW-DF2": 0.0, "RPBE": 0.0}, "about_the_moments": "On the finer k-mesh r²SCAN+rVV10 gives the cell 1.23 μB, so these moments, and the splitting of any levels, come partly from the coarser one.", "work_function_of_the_upper_face_eV": 4.83, "about": "This is the lowest form that was found from starts near the plain cut. One whose atoms have hopped to other sites could be lower.", "largest_move_as_the_opening_relaxed_A": 0.43}, "free_atom_moment_muB": {"r²SCAN+rVV10": 1.0, "HSE06+rVV10": 1.0, "rev-vdW-DF2": 1.0, "RPBE": 1.0}, "energies": {"barrier_from_above_eV": {"r²SCAN+rVV10": 1.77, "HSE06+rVV10": 1.89, "rev-vdW-DF2": 2.34, "RPBE": 2.78}, "binding_energy_eV": {"r²SCAN+rVV10": 2.54, "HSE06+rVV10": 2.69, "rev-vdW-DF2": 2.48, "RPBE": 1.99}, "top_over_the_free_atom_eV": {"r²SCAN+rVV10": -0.77, "HSE06+rVV10": -0.8, "rev-vdW-DF2": -0.14, "RPBE": 0.79}, "deepest_minimum_over_the_solid_metal_eV": {"r²SCAN+rVV10": 0.49}, "top_over_the_solid_metal_eV": {"r²SCAN+rVV10": 2.26}, "deepest_minimum_over_an_adatom_on_the_perfect_sheet_eV": {"r²SCAN+rVV10": -1.56, "HSE06+rVV10": -1.69, "rev-vdW-DF2": -1.46, "RPBE": -1.51}, "top_over_an_adatom_on_the_perfect_sheet_eV": {"r²SCAN+rVV10": 0.21, "HSE06+rVV10": 0.2, "rev-vdW-DF2": 0.87, "RPBE": 1.27}}, "agreement": {"barrier_from_above": "The 4 functionals span 1.01 eV (57% of r²SCAN+rVV10's value), and agree on the sign.", "binding_energy": "The 4 functionals span 0.70 eV (28% of r²SCAN+rVV10's value), and agree on the sign.", "top_over_the_free_atom": "The 4 functionals span 1.59 eV (206% of r²SCAN+rVV10's value), and differ in sign."}, "rates": {"about": "log₁₀ of the passages a second of an atom at the upper landing, by Arrhenius's law with an assumed, and not calculated, attempt frequency of 10¹³ per second. It leaves out getting away on the far side, and the atom's leaving by easier ways.", "at_100_C": {"r²SCAN+rVV10": -10.9, "HSE06+rVV10": -12.5, "rev-vdW-DF2": -18.6, "RPBE": -24.5, "spread_in_decades": 13.6}, "at_400_C": {"r²SCAN+rVV10": -0.3, "HSE06+rVV10": -1.2, "rev-vdW-DF2": -4.5, "RPBE": -7.8, "spread_in_decades": 7.6}}, "landing_from_above": {"height_A": 2.15, "nearest_neighbours_A": {"C": [2.41, 2.43, 2.54, 2.56, 2.61]}, "guest_hirshfeld_moment_muB": 0.0, "guest_bader_charge_e": 0.59, "largest_move_of_a_sheet_atom_A": 0.03, "cell_moment_muB": {"r²SCAN+rVV10": 0.0, "HSE06+rVV10": 0.0, "rev-vdW-DF2": 0.0, "RPBE": 0.0}, "work_function_of_the_upper_face_eV": 4.63}, "top_of_the_path": {"height_A": -0.23, "nearest_neighbours_A": {"C": [1.84, 1.85]}, "guest_hirshfeld_moment_muB": 0.09, "guest_bader_charge_e": 1.19, "sheet_bonds_opened": ["C–C from 1.74 to 2.85 Å"], "largest_move_of_a_sheet_atom_A": 0.69, "cell_moment_muB": {"r²SCAN+rVV10": 1.0, "HSE06+rVV10": 1.0, "rev-vdW-DF2": 0.0, "RPBE": 0.0}, "about_the_moments": "On the finer k-mesh r²SCAN+rVV10 gives the cell 0.72 μB, so these moments, and the splitting of any levels, come partly from the coarser one.", "work_function_of_the_upper_face_eV": 4.55, "energy_of_bending_the_sheet_alone_eV": 2.83}, "path": {"about": "From above to below, in r²SCAN+rVV10, without the finer mesh. Energies count from the landing from above, and the images' include the smearing's entropy.", "steps": [{"minimum_eV": 0.0, "height_A": 2.15, "nearest_neighbours_A": {"C": [2.41, 2.43, 2.54, 2.56, 2.61]}}, {"hop": "climbed", "top_eV": 1.73, "images_height_A": [2.15, 2.14, 1.75, 1.3, 0.38, -0.23, -1.38, -2.08, -2.15], "images_eV": [0.0, 0.16, 1.05, 1.24, 1.71, 1.74, 1.17, 0.26, 0.0], "images_cell_moment_muB": [0, 0, 0, 0, 0, 0, 0, 0, 0]}, {"minimum_eV": 0.0, "height_A": -2.15, "nearest_neighbours_A": {"C": [2.41, 2.43, 2.54, 2.56, 2.61]}}], "crosses_this_far_from_the_axis_A": 0.9}, "structures": {"about": "Cartesian positions in Å, from r²SCAN+rVV10, of the guest and of 24 of the sheet's atoms about its way.", "cell": [[14.728, 0.0, 0.0], [-7.364, 12.755, 0.0], [0.0, 0.0, 14.0]], "empty": ["C -0.87 2.08 0.00", "C -2.41 4.20 0.00", "C -1.16 3.49 0.00", "C 1.37 -1.79 0.00", "C 2.44 -2.75 0.00", "C 2.23 -0.29 0.00", "C 3.61 -0.74 0.00", "C 0.87 2.08 0.00", "C 2.08 1.20 0.00", "C 0.00 4.28 0.00", "C 1.16 3.49 0.00", "C 3.71 -2.14 0.00", "C 3.50 2.02 0.00", "C 2.41 4.20 0.00", "C -3.61 -0.74 0.00", "C -3.71 -2.14 0.00", "C -2.44 -2.76 0.00", "C -2.24 -0.28 0.00", "C -3.50 2.02 0.00", "C -2.09 1.21 0.00", "C -3.61 3.47 0.00", "C 0.00 -4.04 0.00", "C -1.37 -1.79 0.00", "C 0.00 -2.41 0.00"], "landing_from_above": ["Ga -0.03 2.79 2.14", "C -0.85 2.07 -0.01", "C -2.41 4.21 -0.01", "C -1.16 3.50 -0.02", "C 1.37 -1.79 0.00", "C 2.44 -2.75 0.00", "C 2.25 -0.28 0.00", "C 3.61 -0.74 0.01", "C 0.85 2.07 -0.01", "C 2.11 1.19 -0.01", "C 0.00 4.29 0.00", "C 1.16 3.50 -0.01", "C 3.71 -2.14 0.01", "C 3.49 2.01 -0.01", "C 2.41 4.21 0.00", "C -3.62 -0.74 0.01", "C -3.71 -2.14 0.01", "C -2.45 -2.75 0.00", "C -2.23 -0.29 0.00", "C -3.49 2.01 -0.01", "C -2.10 1.18 -0.01", "C -3.61 3.46 -0.01", "C 0.00 -4.04 -0.01", "C -1.37 -1.78 0.00", "C 0.00 -2.40 -0.01"], "top_of_the_path": ["Ga -0.07 0.91 -0.27", "C -1.38 2.08 0.28", "C -2.48 4.23 0.15", "C -1.26 3.47 0.11", "C 1.37 -1.87 -0.09", "C 2.48 -2.75 -0.01", "C 2.47 -0.18 -0.18", "C 3.72 -0.76 -0.05", "C 1.37 2.05 -0.47", "C 2.51 1.28 -0.30", "C 0.00 4.16 -0.10", "C 1.25 3.46 -0.30", "C 3.76 -2.16 0.00", "C 3.72 2.06 -0.16", "C 2.47 4.21 -0.23", "C -3.72 -0.74 0.12", "C -3.73 -2.15 0.02", "C -2.46 -2.75 -0.02", "C -2.51 -0.10 0.21", "C -3.75 2.09 0.26", "C -2.54 1.34 0.30", "C -3.71 3.53 0.21", "C 0.01 -4.05 -0.02", "C -1.31 -1.92 0.04", "C 0.03 -2.48 -0.03"]}, "run_times": ["relaxation with r²SCAN+rVV10 in our DFT code (2 atoms): 4 s on 8 vCPUs (AMD EPYC).", "starting structures, relaxed by the learned potential PET-MAD-S 1.6 (68 atoms): 57 s on 4 vCPUs (AMD EPYC).", "r²SCAN+rVV10 relaxations in our DFT code, with searches for lower electronic states, 25 runs (68 to 69 atoms): 73 to 236 s each on 16 vCPUs (AMD EPYC).", "a search for resting places and paths, by the learned potential PET-MAD-S 1.6 (69 atoms): 641 s on 8 vCPUs (AMD EPYC).", "r²SCAN+rVV10 climbing elastic band in our DFT code, with a search for lower electronic states at its top (69 atoms): 859 s on 16 vCPUs (AMD EPYC).", "single points in our DFT code, with searches for lower electronic states, by r²SCAN+rVV10, rev-vdW-DF2, RPBE, 4 runs (1 to 69 atoms): 236 to 903 s each on 16 vCPUs (AMD EPYC, Intel Xeon).", "HSE06+rVV10 single point in our DFT code, started from r²SCAN+rVV10's, with searches for lower electronic states, 4 runs (1 to 69 atoms): 20 to 44 s each on one H200.", "single points in our DFT code, with searches for lower electronic states, by r²SCAN+rVV10 (68 atoms): 171 s on 16 vCPUs (AMD EPYC).", "r²SCAN+rVV10 relaxation of the solid metal in our DFT code (4 atoms): 41 s on 8 vCPUs (Intel Xeon)."]}